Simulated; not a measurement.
{"formula": "V3AlC2", "space_group": "P6_3/mmc", "property": "surface energy and work function", "of": {"face": "(1 0 -1 1)", "terminations": ["Al (out of VAlC), with V at 0.53 Å, VC (out of VAlC) at 1.17 Å, V at 1.87 Å, C at 2.11 Å, AlC (out of VAlC) at 2.51 Å and V at 3.02 Å beneath it as cut", "V (out of VAlC), with C at 0.98 Å, Al (out of VAlC) at 1.36 Å, V at 1.89 Å, V at 1.98 Å, VC (out of VAlC) at 2.53 Å and C at 2.98 Å beneath it as cut"]}, "method": {"name": "r²SCAN on a slab", "program": "dft", "known_error": "In our r²SCAN tests, work functions were 0.2 eV too low on average and up to 0.7 (37 faces of 16 crystals), and five elements' mean surface energies within 21% of measurement; compounds' are untested."}, "notes": ["The surface stress is rough: in our test on one face of a metal, it went from 0.8 to 1.9 N/m with the mesh and the thickness.", "The cut isn't flat, but goes round some atoms.", "The cut breaks 38.2 V–V (2.85 to 2.91 Å), 15.3 V–C (1.99 to 2.08 Å), 9.5 V–Al (2.74 Å) and 7.6 Al–Al (2.91 Å) bonds per nm², for the two new faces together.", "The slab's two sides differ, so its energy and stress are their means, and any pair of numbers is in the order of the terminations.", "The slab is bare and stoichiometric. A learned potential (PET-OMat) chose its cut and starting positions, from which r²SCAN relaxed it, with its middle held. A reconstruction may have been missed, and no other thickness was tried."], "values": {"mean_surface_energy_J_per_m2": 2.39, "work_function_eV": [4.27, 3.72], "mean_tensile_surface_stress_averaged_over_directions_N_per_m": 2.5, "outer_atoms_move_out_from_slab_middle_A": [{"Al": -0.17}, {"V": -0.28}]}, "structure": {"cell": {"a": 2.905, "c": 17.859}, "sites": [["V", "2a", 0, 0, 0], ["V", "4f", "1/3", "2/3", 0.129], ["Al", "2b", 0, 0, 0.25], ["C", "4f", "1/3", "2/3", 0.5692]], "relaxed_in": "r²SCAN", "starting_structure": "a calculated one from the Open Quantum Materials Database", "slab": {"atoms": 60, "thickness_A": 12.5, "surface_cell": {"a": 2.91, "b": 18.09, "gamma": 85.4}}}, "ground_state": {"method": "r²SCAN", "program": "dft", "energy_above_hull_meV_per_atom": 4, "magnetic_order": "none"}, "run_times": {"this_property": ["The learned potential PET-OMat, first guess at the structure, which DFT may not use (12 atoms): 8 s on 4 vCPUs (Intel Xeon).", "The learned potential PET-OMat, screening and relaxations of candidate slabs, 4 runs: from 36 s (at most 112 atoms, 1 face) to 3.3 min (at most 112 atoms, 13 faces) on 16 vCPUs, summing to 5.7 min.", "r²SCAN relaxation in a fixed cell, 2 runs (60 atoms, cell with vacuum, 5 steps): 48 s (39 k-points) and 1.8 min (26 k-points) on 16 vCPUs (AMD EPYC).", "r²SCAN relaxation in a fixed cell (12 atoms, 169 k-points, cell with vacuum, 5 steps): 18 s on 4 vCPUs (Intel Xeon 6975P-C).", "r²SCAN single point, 3 runs: from 31 s (12 atoms, 1,976 k-points) to 1.9 min (60 atoms, 57 k-points, cell with vacuum) on 16 vCPUs (AMD EPYC), summing to 3.4 min.", "r²SCAN single point, 3 runs (12 atoms): from 13 s (1,444 k-points) to 63 s (1,539 k-points) on 4 vCPUs, summing to 91 s.", "Together these used 3.3 vCPU-hours.", "These runs were for 3 cuts of its faces together."]}}